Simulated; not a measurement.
{"formula": "Sr2InTaO6", "space_group": "Fm-3m", "property": "orbital make-up of the electronic states", "method": {"name": "r²SCAN, with Löwdin's projections of the states", "program": "our DFT code", "known_error": "In our tests on 61 crystals, our DFT code and VASP agreed within 0.05 eV on a centre and 1 point on a share nine times in ten, but another choice of orbitals often changes a share by 10 to 60% of itself, and typically moves a centre by 0.1 eV, or by 0.3 for an early metal's d and 0.7 for a metal's p."}, "notes": ["Our DFT code projects the states on free atoms' orbitals, made orthogonal by Löwdin's method, and our own script averages over energy, so counts and shares are approximate.", "A shell's centre is the mean energy of the middle 80% of its filled states, over all its element's atoms, and its marks are the means around their 10% and 90% points. Its count includes its share of the bonds, so a formally empty shell has one too.", "What a shell has below the lowest energy that is counted, as in the 2s bands of N, O and F, is left out, so its count can be short.", "Energies are from the valence-band top, and states are counted down to −12 eV, or −17 for In 5s. A shell may have gaps between its marks, so its centre is a mean and needn't be a level. Weight in a distant band can pull a mark far out, and the centre too.", "The shares of the highest filled and the lowest empty state are means over any states that are degenerate with them. Those within 0.3 eV can differ, since a flatter band nearby can outweigh that state.", "The rest of the states lies in shells that aren't named, such as most elements' outer s, or in no orbital, as between the atoms. Most metals' empty p shells aren't projected on, so their neighbours' counts and shares take in part of that weight.", "The empty d shell of Sr is projected on for the shares, and not for the counts.", "The d shell of Sr is wide enough to take in part of the neighbours' states, so its weight in the filled states can be too high.", "These states are calculated without spin–orbit coupling, which would split In 5p and Ta 5d.", "The remaining notes are on the crystal's structure and ground state.", "In a wide-gap oxide of Ti, V, Nb, Ta, Mo or W, the gap in r²SCAN is typically 0 to 15% below the measured edge of absorption, by our tests.", "With spin–orbit coupling a gap in r²SCAN is usually too narrow, so it needn't be nearer the real one than the gap without."], "values": {"filled_shells": {"In 5s": {"electrons_per_atom": 0.5, "centre_eV": -5.5, "lower_mark_eV": -5.9, "upper_mark_eV": -3.6}, "In 5p": {"electrons_per_atom": 0.7, "centre_eV": -3.45, "lower_mark_eV": -4.5, "upper_mark_eV": -1.3}, "Ta 5d": {"electrons_per_atom": 2.4, "centre_eV": -3.53, "lower_mark_eV": -4.7, "upper_mark_eV": -2.5}, "O 2p": {"electrons_per_atom": 5.1, "centre_eV": -1.92, "lower_mark_eV": -4.2, "upper_mark_eV": -0.4}}, "shares_within_0.3_eV_of_the_valence_band_top_percent": {"O 2p": 97, "Sr 4d": 1, "the rest": 2}, "shares_within_0.3_eV_of_the_conduction_band_bottom_percent": {"Ta 5d": 64, "O 2p": 16, "Sr 4d": 12, "In 5p": 3, "the rest": 6}, "shares_of_the_highest_filled_state_percent": {"O 2p": 99, "the rest": 1}, "shares_of_the_lowest_empty_state_percent": {"Ta 5d": 58, "O 2p": 21, "Sr 4d": 13, "the rest": 9}}, "structure": {"cell": {"a": 8.174}, "sites": [["Sr", "8c", 0.25, 0.25, 0.25], ["In", "4a", 0, 0, 0], ["Ta", "4b", 0.5, 0.5, 0.5], ["O", "24e", 0.2589, 0, 0]], "relaxed_in": "r²SCAN", "starting_structure": "a calculated one from the Materials Project"}, "ground_state": {"method": "r²SCAN", "program": "our DFT code", "energy_above_hull_meV_per_atom": 38, "magnetic_order": "none"}, "notes_on_the_results": {"notes": ["The remaining notes are on the crystal's structure and ground state.", "The crystal lies 38 meV per atom above another structure of this formula, a measured one (COD 1544359) in space group P2_1/c."]}, "run_times": {"this_property": ["Our DFT code, r²SCAN single point with density of states, 2 runs (10 atoms, 6×6×6 k-mesh, 12×12×12 k-mesh for the density of states): 6 to 11 s each on 16 vCPUs (AMD EPYC).", "Of these, the runs added for the analysis of the shells (methods run: r²SCAN) used 96 vCPU-seconds.", "Of these, the runs added for the analysis of the band edges (methods run: r²SCAN) used 2.9 vCPU-minutes.", "A calculation may also rest on runs that weren't added for it."]}}